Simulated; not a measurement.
{"material": "amorphous Ta₀.₇Sc₀.₃O₂.₂ on 4H-SiC", "family": "amorphous insulators on GaN and silicon carbide", "design": {"channel": "4H-SiC", "host": "Ta", "guest": "Sc", "share": 0.3, "nitrogen": 0}, "what": "one periodic stack of amorphous Ta₀.₇Sc₀.₃O₂.₂ and 4H-SiC(0001), with two interfaces", "formula": "Sc9Ta21C120H24O78Si120", "method": "Quenched from the melt with the learned potential PET-MAD, and partly relaxed in r²SCAN with the channel's inner planes held. The barriers use this stack's line-up, HSE06 edges for the channel, and dielectric-dependent PBE0 edges for the vibrating glass. The channel is two mirrored halves, whose backs are capped with hydrogen and face each other across a gap.", "check_against_measurements": {"summary": "Barriers for holes were compared with 18 photoemission values from three groups, mostly of simple oxides on GaN. A change of insulator within one group's values was 0.63 eV off, against 1.03 eV for predicting no change, but among the metal oxides alone it was hardly better than predicting no change. Barriers for electrons failed the same check (1.6 eV off, no better than no change), and oxynitrides, the interface's own dipole and the other properties are unchecked.", "properties": {"barrier for holes": {"bar": "missed, with an error in a change of 0.63 eV, where 0.5 was allowed and predicting no change gives 1.03", "least_change_taken_as_resolved": "0.65 eV"}}, "failed": {"barrier for electrons": "an error in a change of 1.63 eV, against a bar of 0.50 and 1.60 for predicting no change"}}, "known_limit": "Against 12 measured cases on GaN and SiC, ten of this method's conduction edges were within about 0.8 eV, as often high as low. MgO's was about 3 eV too low, and that of an oxide of Al and Ti 1.5 eV too high. So a change in the barrier for electrons between insulators was no better than predicting none.", "caveats": ["By our own rule, a cell is partly crystallised if its cations' strongest Bragg peak is over half a perfect crystal's. Glassy ones have 0.15 to 0.4 of it, and some lie between.", "The hybrid's gaps of these glasses can miss those of real films by about 2 eV either way. Silica's is 9.9 eV against a measured 8.9 (Afanas'ev and Stesmans, 2000), and MgO's barriers on GaN are 2.3 eV for holes and 0.1 for electrons, against a measured 1.2 and 2.8 (Supardan and colleagues, 2019)."], "quench_ps": 13.8, "partly_crystallised": false, "strongest_bragg_peak_of_the_cations": 0.206, "barriers_ev": {"electrons": 0.473, "holes": 2.219}, "r2scan_gap_at_one_k_point_ev": 2.426, "largest_force_left_ev_angstrom": 0.081, "structure_from_learned_potential": {"lattice_angstrom": [[9.228, 5.328, 0.0], [-9.228, 5.328, 0.0], [0.0, 0.0, 45.532]], "sites_fractional": [["Si", 0.9954, 0.5001, 0.6026], ["Si", 0.1636, 0.8362, 0.6021], ["Si", 0.001, 0.0021, 0.6004], ["Si", 0.1637, 0.336, 0.6007], ["Si", 0.3306, 0.6678, 0.6023], ["Si", 0.331, 0.1711, 0.6019], ["Si", 0.4951, 0.5038, 0.6033], ["Si", 0.6675, 0.842, 0.6035], ["Si", 0.4951, 0.0027, 0.6037], ["Si", 0.6657, 0.3408, 0.6023], ["Si", 0.8335, 0.6719, 0.6015], ["Si", 0.832, 0.1677, 0.6016], ["C", 0.1645, 0.6688, 0.5889], ["C", 0.3308, 0.0029, 0.5886], ["C", 0.1655, 0.1701, 0.5873], ["C", 0.331, 0.5027, 0.5879], ["C", 0.4983, 0.8368, 0.5894], ["C", 0.4978, 0.338, 0.5884], ["C", 0.6643, 0.6711, 0.5896], ["C", 0.8332, 0.0021, 0.5878], ["C", 0.6639, 0.1694, 0.5893], ["C", 0.8321, 0.5046, 0.588], ["C", 0.9993, 0.8353, 0.5872], ["C", 0.9971, 0.3348, 0.5876], ["Si", 0.1662, 0.667, 0.5471], ["Si", 0.333, 0.0005, 0.5469], ["Si", 0.1666, 0.1673, 0.5463], ["Si", 0.3331, 0.5005, 0.5466], ["Si", 0.4998, 0.834, 0.5473], ["Si", 0.4996, 0.3343, 0.5469], ["Si", 0.666, 0.6675, 0.5473], ["Si", 0.8331, 0.0001, 0.5465], ["Si", 0.6659, 0.167, 0.5472], ["Si", 0.8332, 0.5007, 0.5467], ["Si", 1.0, 0.8334, 0.5462], ["Si", 0.9993, 0.3335, 0.5465], ["C", 0.1667, 0.5, 0.5329], ["C", 0.3333, 0.8333, 0.5329], ["C", 0.1667, 1.0, 0.5329], ["C", 0.3333, 0.3333, 0.5329], ["C", 0.5, 0.6667, 0.5329], ["C", 0.5, 0.1667, 0.5329], ["C", 0.6667, 0.5, 0.5329], ["C", 0.8333, 0.8333, 0.5329], ["C", 0.6667, 1.0, 0.5329], ["C", 0.8333, 0.3333, 0.5329], ["C", 0.0, 0.6667, 0.5329], ["C", 0.0, 0.1667, 0.5329], ["Si", 0.1667, 0.5, 0.4913], ["Si", 0.3333, 0.8333, 0.4913], ["Si", 0.1667, 1.0, 0.4913], ["Si", 0.3333, 0.3333, 0.4913], ["Si", 0.5, 0.6667, 0.4913], ["Si", 0.5, 0.1667, 0.4913], ["Si", 0.6667, 0.5, 0.4913], ["Si", 0.8333, 0.8333, 0.4913], ["Si", 0.6667, 1.0, 0.4913], ["Si", 0.8333, 0.3333, 0.4913], ["Si", 0.0, 0.6667, 0.4913], ["Si", 0.0, 0.1667, 0.4913], ["C", 0.1667, 0.6667, 0.4774], ["C", 0.3333, 0.0, 0.4774], ["C", 0.1667, 0.1667, 0.4774], ["C", 0.3333, 0.5, 0.4774], ["C", 0.5, 0.8333, 0.4774], ["C", 0.5, 0.3333, 0.4774], ["C", 0.6667, 0.6667, 0.4774], ["C", 0.8333, 0.0, 0.4774], ["C", 0.6667, 0.1667, 0.4774], ["C", 0.8333, 0.5, 0.4774], ["C", 0.0, 0.8333, 0.4774], ["C", 0.0, 0.3333, 0.4774], ["Si", 0.1667, 0.6667, 0.436], ["Si", 0.3333, 0.0, 0.436], ["Si", 0.1667, 0.1667, 0.436], ["Si", 0.3333, 0.5, 0.436], ["Si", 0.5, 0.8333, 0.436], ["Si", 0.5, 0.3333, 0.436], ["Si", 0.6667, 0.6667, 0.436], ["Si", 0.8333, 0.0, 0.436], ["Si", 0.6667, 0.1667, 0.436], ["Si", 0.8333, 0.5, 0.436], ["Si", 0.0, 0.8333, 0.436], ["Si", 0.0, 0.3333, 0.436], ["C", 1.0, 0.5, 0.4223], ["C", 0.1667, 0.8333, 0.4223], ["C", 0.0, 0.0, 0.4223], ["C", 0.1667, 0.3333, 0.4223], ["C", 0.3333, 0.6667, 0.4223], ["C", 0.3333, 0.1667, 0.4223], ["C", 0.5, 0.5, 0.4223], ["C", 0.6667, 0.8333, 0.4223], ["C", 0.5, 1.0, 0.4223], ["C", 0.6667, 0.3333, 0.4223], ["C", 0.8333, 0.6667, 0.4223], ["C", 0.8333, 0.1667, 0.4223], ["Si", 1.0, 0.5, 0.3807], ["Si", 0.1667, 0.8333, 0.3807], ["Si", 0.0, 0.0, 0.3807], ["Si", 0.1667, 0.3333, 0.3807], ["Si", 0.3333, 0.6667, 0.3807], ["Si", 0.3333, 0.1667, 0.3807], ["Si", 0.5, 0.5, 0.3807], ["Si", 0.6667, 0.8333, 0.3807], ["Si", 0.5, 1.0, 0.3807], ["Si", 0.6667, 0.3333, 0.3807], ["Si", 0.8333, 0.6667, 0.3807], ["Si", 0.8333, 0.1667, 0.3807], ["C", 0.1667, 0.6667, 0.3668], ["C", 0.3333, 0.0, 0.3668], ["C", 0.1667, 0.1667, 0.3668], ["C", 0.3333, 0.5, 0.3668], ["C", 0.5, 0.8333, 0.3668], ["C", 0.5, 0.3333, 0.3668], ["C", 0.6667, 0.6667, 0.3668], ["C", 0.8333, 0.0, 0.3668], ["C", 0.6667, 0.1667, 0.3668], ["C", 0.8333, 0.5, 0.3668], ["C", 0.0, 0.8333, 0.3668], ["C", 0.0, 0.3333, 0.3668], ["H", 0.1667, 0.6667, 0.3433], ["H", 0.3333, 0.0, 0.3433], ["H", 0.1667, 0.1667, 0.3433], ["H", 0.3333, 0.5, 0.3433], ["H", 0.5, 0.8333, 0.3433], ["H", 0.5, 0.3333, 0.3433], ["H", 0.6667, 0.6667, 0.3433], ["H", 0.8333, 0.0, 0.3433], ["H", 0.6667, 0.1667, 0.3433], ["H", 0.8333, 0.5, 0.3433], ["H", 0.0, 0.8333, 0.3433], ["H", 0.0, 0.3333, 0.3433], ["Si", 0.9998, 0.5037, 0.999], ["Si", 0.1665, 0.8341, 0.0003], ["Si", 0.9998, 0.0008, 0.0008], ["Si", 0.1688, 0.3344, 0.0009], ["Si", 0.3343, 0.666, 0.9996], ["Si", 0.3344, 0.1676, 0.0], ["Si", 0.5002, 0.4992, 0.0002], ["Si", 0.6704, 0.8367, 0.9998], ["Si", 0.4979, 0.0018, 0.9999], ["Si", 0.6627, 0.3293, 0.9984], ["Si", 0.8361, 0.6707, 0.9997], ["Si", 0.8326, 0.1681, 0.0006], ["C", 0.1683, 0.6671, 0.0133], ["C", 0.3318, 0.0002, 0.0142], ["C", 0.1671, 0.1675, 0.0135], ["C", 0.3346, 0.5012, 0.0142], ["C", 0.5005, 0.8339, 0.0124], ["C", 0.5004, 0.3342, 0.0138], ["C", 0.6674, 0.6675, 0.013], ["C", 0.8341, 0.0025, 0.0143], ["C", 0.6662, 0.1667, 0.014], ["C", 0.8312, 0.4998, 0.0124], ["C", 0.0008, 0.8346, 0.0145], ["C", 0.0011, 0.3362, 0.0128], ["Si", 0.167, 0.6666, 0.0551], ["Si", 0.3329, 0.0001, 0.0553], ["Si", 0.1669, 0.1667, 0.0553], ["Si", 0.3337, 0.5003, 0.0555], ["Si", 0.5, 0.8334, 0.0548], ["Si", 0.5004, 0.3335, 0.0552], ["Si", 0.6669, 0.6667, 0.055], ["Si", 0.8332, 0.0003, 0.0555], ["Si", 0.6664, 0.1667, 0.0552], ["Si", 0.8326, 0.4998, 0.0546], ["Si", 0.0001, 0.8335, 0.0555], ["Si", 0.0002, 0.3342, 0.055], ["C", 0.1667, 0.5, 0.069], ["C", 0.3333, 0.8333, 0.069], ["C", 0.1667, 1.0, 0.069], ["C", 0.3333, 0.3333, 0.069], ["C", 0.5, 0.6667, 0.069], ["C", 0.5, 0.1667, 0.069], ["C", 0.6667, 0.5, 0.069], ["C", 0.8333, 0.8333, 0.069], ["C", 0.6667, 1.0, 0.069], ["C", 0.8333, 0.3333, 0.069], ["C", 0.0, 0.6667, 0.069], ["C", 0.0, 0.1667, 0.069], ["Si", 0.1667, 0.5, 0.1106], ["Si", 0.3333, 0.8333, 0.1106], ["Si", 0.1667, 1.0, 0.1106], ["Si", 0.3333, 0.3333, 0.1106], ["Si", 0.5, 0.6667, 0.1106], ["Si", 0.5, 0.1667, 0.1106], ["Si", 0.6667, 0.5, 0.1106], ["Si", 0.8333, 0.8333, 0.1106], ["Si", 0.6667, 1.0, 0.1106], ["Si", 0.8333, 0.3333, 0.1106], ["Si", 0.0, 0.6667, 0.1106], ["Si", 0.0, 0.1667, 0.1106], ["C", 0.1667, 0.6667, 0.1244], ["C", 0.3333, 0.0, 0.1244], ["C", 0.1667, 0.1667, 0.1244], ["C", 0.3333, 0.5, 0.1244], ["C", 0.5, 0.8333, 0.1244], ["C", 0.5, 0.3333, 0.1244], ["C", 0.6667, 0.6667, 0.1244], ["C", 0.8333, 0.0, 0.1244], ["C", 0.6667, 0.1667, 0.1244], ["C", 0.8333, 0.5, 0.1244], ["C", 0.0, 0.8333, 0.1244], ["C", 0.0, 0.3333, 0.1244], ["Si", 0.1667, 0.6667, 0.1659], ["Si", 0.3333, 0.0, 0.1659], ["Si", 0.1667, 0.1667, 0.1659], ["Si", 0.3333, 0.5, 0.1659], ["Si", 0.5, 0.8333, 0.1659], ["Si", 0.5, 0.3333, 0.1659], ["Si", 0.6667, 0.6667, 0.1659], ["Si", 0.8333, 0.0, 0.1659], ["Si", 0.6667, 0.1667, 0.1659], ["Si", 0.8333, 0.5, 0.1659], ["Si", 0.0, 0.8333, 0.1659], ["Si", 0.0, 0.3333, 0.1659], ["C", 1.0, 0.5, 0.1796], ["C", 0.1667, 0.8333, 0.1796], ["C", 0.0, 0.0, 0.1796], ["C", 0.1667, 0.3333, 0.1796], ["C", 0.3333, 0.6667, 0.1796], ["C", 0.3333, 0.1667, 0.1796], ["C", 0.5, 0.5, 0.1796], ["C", 0.6667, 0.8333, 0.1796], ["C", 0.5, 1.0, 0.1796], ["C", 0.6667, 0.3333, 0.1796], ["C", 0.8333, 0.6667, 0.1796], ["C", 0.8333, 0.1667, 0.1796], ["Si", 1.0, 0.5, 0.2212], ["Si", 0.1667, 0.8333, 0.2212], ["Si", 0.0, 0.0, 0.2212], ["Si", 0.1667, 0.3333, 0.2212], ["Si", 0.3333, 0.6667, 0.2212], ["Si", 0.3333, 0.1667, 0.2212], ["Si", 0.5, 0.5, 0.2212], ["Si", 0.6667, 0.8333, 0.2212], ["Si", 0.5, 1.0, 0.2212], ["Si", 0.6667, 0.3333, 0.2212], ["Si", 0.8333, 0.6667, 0.2212], ["Si", 0.8333, 0.1667, 0.2212], ["C", 0.1667, 0.6667, 0.235], ["C", 0.3333, 0.0, 0.235], ["C", 0.1667, 0.1667, 0.235], ["C", 0.3333, 0.5, 0.235], ["C", 0.5, 0.8333, 0.235], ["C", 0.5, 0.3333, 0.235], ["C", 0.6667, 0.6667, 0.235], ["C", 0.8333, 0.0, 0.235], ["C", 0.6667, 0.1667, 0.235], ["C", 0.8333, 0.5, 0.235], ["C", 0.0, 0.8333, 0.235], ["C", 0.0, 0.3333, 0.235], ["H", 0.1667, 0.6667, 0.2585], ["H", 0.3333, 0.0, 0.2585], ["H", 0.1667, 0.1667, 0.2585], ["H", 0.3333, 0.5, 0.2585], ["H", 0.5, 0.8333, 0.2585], ["H", 0.5, 0.3333, 0.2585], ["H", 0.6667, 0.6667, 0.2585], ["H", 0.8333, 0.0, 0.2585], ["H", 0.6667, 0.1667, 0.2585], ["H", 0.8333, 0.5, 0.2585], ["H", 0.0, 0.8333, 0.2585], ["H", 0.0, 0.3333, 0.2585], ["O", 0.1759, 0.1585, 0.8799], ["Ta", 0.7881, 0.0052, 0.6713], ["O", 0.4181, 0.3927, 0.8471], ["Ta", 0.7923, 0.1443, 0.9242], ["O", 0.1164, 0.7737, 0.692], ["O", 0.731, 0.052, 0.7645], ["O", 0.9638, 0.513, 0.8499], ["Ta", 0.985, 0.6992, 0.7272], ["O", 0.4803, 0.0023, 0.6397], ["O", 0.346, 0.1696, 0.9644], ["O", 0.6546, 0.9209, 0.7051], ["O", 0.1159, 0.6524, 0.7439], ["O", 0.1426, 0.0154, 0.6845], ["O", 0.8394, 0.5435, 0.9136], ["Ta", 0.1779, 0.1819, 0.6649], ["O", 0.677, 0.9474, 0.8162], ["O", 0.4166, 0.7877, 0.7524], ["O", 0.0095, 0.8509, 0.9166], ["Ta", 0.2428, 0.737, 0.7783], ["O", 0.5944, 0.2221, 0.7516], ["O", 0.1865, 0.3442, 0.9644], ["O", 0.1701, 0.4267, 0.853], ["O", 0.8992, 0.3039, 0.9026], ["Sc", 0.0541, 0.483, 0.8846], ["O", 0.3914, 0.5302, 0.7397], ["O", 0.5618, 0.1438, 0.8131], ["Sc", 0.6221, 0.0835, 0.7255], ["O", 0.0001, 0.5238, 0.9631], ["O", 0.3763, 0.7186, 0.6934], ["O", 0.8533, 0.6931, 0.9635], ["O", 0.9841, 0.4836, 0.6377], ["O", 0.7542, 0.7235, 0.8137], ["O", 0.7306, 0.4749, 0.8123], ["O", 0.1339, 0.667, 0.908], ["O", 0.8572, 0.6546, 0.6919], ["O", 0.1553, 0.4725, 0.6853], ["O", 0.3212, 0.9969, 0.8589], ["O", 0.4885, 0.0106, 0.9646], ["Sc", 0.3233, 0.8548, 0.6724], ["O", 0.9901, 0.1613, 0.6797], ["O", 0.6409, 0.3048, 0.9632], ["O", 0.8586, 0.8837, 0.6818], ["O", 0.8403, 0.0029, 0.9127], ["Sc", 0.9229, 0.6599, 0.8326], ["O", 0.9424, 0.985, 0.7872], ["O", 0.5129, 0.4107, 0.7842], ["O", 0.608, 0.0957, 0.9145], ["O", 0.4364, 0.4818, 0.9041], ["Ta", 0.5843, 0.526, 0.8226], ["Ta", 0.36, 0.0077, 0.8179], ["O", 0.8347, 0.1607, 0.6375], ["Ta", 0.9945, 0.8257, 0.6666], ["Ta", 0.6903, 0.3965, 0.771], ["O", 0.321, 0.1767, 0.6378], ["Ta", 0.5178, 0.731, 0.7244], ["O", 0.208, 0.5226, 0.7871], ["O", 0.3068, 0.0191, 0.915], ["O", 0.6801, 0.8731, 0.6393], ["O", 0.8438, 0.6868, 0.6376], ["Ta", 0.7494, 0.8674, 0.7885], ["O", 0.3438, 0.8187, 0.8153], ["O", 0.2481, 0.0937, 0.812], ["Sc", 0.0219, 0.442, 0.814], ["O", 0.0144, 0.0002, 0.6363], ["O", 0.9869, 0.9927, 0.9652], ["O", 0.3359, 0.6473, 0.9624], ["O", 0.8343, 0.3467, 0.7837], ["O", 0.5942, 0.354, 0.6924], ["O", 0.4537, 0.0218, 0.6977], ["O", 0.6931, 0.8446, 0.9641], ["O", 0.5424, 0.3115, 0.91], ["O", 0.6905, 0.5608, 0.8618], ["Sc", 0.9681, 0.341, 0.6669], ["O", 0.1543, 0.8369, 0.6384], ["O", 0.1642, 0.3356, 0.637], ["O", 0.1536, 0.8175, 0.9647], ["O", 0.0342, 0.8343, 0.8581], ["O", 0.8045, 0.5501, 0.7469], ["Ta", 0.3404, 0.5395, 0.6706], ["O", 0.6674, 0.7644, 0.7528], ["Ta", 0.736, 0.1408, 0.8009], ["Ta", 0.4756, 0.1478, 0.9373], ["O", 0.6951, 0.6917, 0.9175], ["O", 0.4704, 0.5981, 0.8062], ["O", 0.5355, 0.6154, 0.6919], ["O", 0.0246, 0.868, 0.7437], ["O", 0.3297, 0.662, 0.6385], ["Ta", 0.0196, 0.6774, 0.9369], ["O", 0.9027, 0.2272, 0.8228], ["O", 0.8348, 0.1746, 0.9644], ["O", 0.1909, 0.4239, 0.909], ["O", 0.4861, 0.512, 0.6393], ["O", 0.0565, 0.6557, 0.8007], ["Ta", 0.3382, 0.452, 0.7759], ["O", 0.2691, 0.931, 0.776], ["O", 0.4851, 0.4946, 0.9637], ["O", 0.6618, 0.3555, 0.6377], ["Sc", 0.6536, 0.5229, 0.6706], ["Ta", 0.8434, 0.8581, 0.9375], ["Ta", 0.2744, 0.363, 0.8749], ["O", 0.7539, 0.1845, 0.6888], ["Ta", 0.3303, 0.4921, 0.9413], ["O", 0.3082, 0.3454, 0.6848], ["Ta", 0.6586, 0.5124, 0.9016], ["Sc", 0.1431, 0.0442, 0.7737], ["O", 0.2144, 0.2585, 0.7692], ["Ta", 0.1672, 0.9738, 0.8841], ["Sc", 0.5741, 0.1959, 0.6693]]}, "structure_after_r2scan": {"lattice_angstrom": [[9.228, 5.328, 0.0], [-9.228, 5.328, 0.0], [0.0, 0.0, 45.532]], "sites_fractional": [["Si", 0.9964, 0.4972, 0.6027], ["Si", 0.1644, 0.8332, 0.6017], ["Si", 0.0017, 0.9996, 0.6004], ["Si", 0.1649, 0.3333, 0.6008], ["Si", 0.3317, 0.6653, 0.6023], ["Si", 0.3318, 0.168, 0.6012], ["Si", 0.4964, 0.5006, 0.6028], ["Si", 0.6686, 0.8387, 0.6032], ["Si", 0.4957, 0.9995, 0.6033], ["Si", 0.666, 0.3372, 0.6022], ["Si", 0.8346, 0.669, 0.6014], ["Si", 0.8331, 0.1645, 0.6015], ["C", 0.1654, 0.6661, 0.589], ["C", 0.3315, 0.0003, 0.5884], ["C", 0.166, 0.1678, 0.5873], ["C", 0.3318, 0.5004, 0.5881], ["C", 0.4993, 0.834, 0.5894], ["C", 0.4988, 0.3352, 0.5883], ["C", 0.6655, 0.6686, 0.5896], ["C", 0.834, 0.9996, 0.5877], ["C", 0.6651, 0.1668, 0.5894], ["C", 0.8328, 0.5017, 0.5881], ["C", 0.9998, 0.8332, 0.5872], ["C", 0.9982, 0.3323, 0.5879], ["Si", 0.1663, 0.6664, 0.5471], ["Si", 0.3331, 0.9999, 0.5468], ["Si", 0.1665, 0.1669, 0.5462], ["Si", 0.3331, 0.5001, 0.5466], ["Si", 0.5, 0.8335, 0.5472], ["Si", 0.4998, 0.3338, 0.5468], ["Si", 0.6662, 0.667, 0.5473], ["Si", 0.8333, 0.9996, 0.5465], ["Si", 0.6661, 0.1665, 0.5472], ["Si", 0.8333, 0.5002, 0.5468], ["Si", 0.0, 0.833, 0.5462], ["Si", 0.9995, 0.333, 0.5466], ["C", 0.1667, 0.5, 0.5329], ["C", 0.3333, 0.8333, 0.5329], ["C", 0.1667, 1.0, 0.5329], ["C", 0.3333, 0.3333, 0.5329], ["C", 0.5, 0.6667, 0.5329], ["C", 0.5, 0.1667, 0.5329], ["C", 0.6667, 0.5, 0.5329], ["C", 0.8333, 0.8333, 0.5329], ["C", 0.6667, 1.0, 0.5329], ["C", 0.8333, 0.3333, 0.5329], ["C", 0.0, 0.6667, 0.5329], ["C", 0.0, 0.1667, 0.5329], ["Si", 0.1667, 0.5, 0.4913], ["Si", 0.3333, 0.8333, 0.4913], ["Si", 0.1667, 1.0, 0.4913], ["Si", 0.3333, 0.3333, 0.4913], ["Si", 0.5, 0.6667, 0.4913], ["Si", 0.5, 0.1667, 0.4913], ["Si", 0.6667, 0.5, 0.4913], ["Si", 0.8333, 0.8333, 0.4913], ["Si", 0.6667, 1.0, 0.4913], ["Si", 0.8333, 0.3333, 0.4913], ["Si", 0.0, 0.6667, 0.4913], ["Si", 0.0, 0.1667, 0.4913], ["C", 0.1667, 0.6667, 0.4774], ["C", 0.3333, 0.0, 0.4774], ["C", 0.1667, 0.1667, 0.4774], ["C", 0.3333, 0.5, 0.4774], ["C", 0.5, 0.8333, 0.4774], ["C", 0.5, 0.3333, 0.4774], ["C", 0.6667, 0.6667, 0.4774], ["C", 0.8333, 0.0, 0.4774], ["C", 0.6667, 0.1667, 0.4774], ["C", 0.8333, 0.5, 0.4774], ["C", 0.0, 0.8333, 0.4774], ["C", 0.0, 0.3333, 0.4774], ["Si", 0.1667, 0.6667, 0.436], ["Si", 0.3333, 0.0, 0.436], ["Si", 0.1667, 0.1667, 0.436], ["Si", 0.3333, 0.5, 0.436], ["Si", 0.5, 0.8333, 0.436], ["Si", 0.5, 0.3333, 0.436], ["Si", 0.6667, 0.6667, 0.436], ["Si", 0.8333, 0.0, 0.436], ["Si", 0.6667, 0.1667, 0.436], ["Si", 0.8333, 0.5, 0.436], ["Si", 0.0, 0.8333, 0.436], ["Si", 0.0, 0.3333, 0.436], ["C", 1.0, 0.5, 0.4223], ["C", 0.1667, 0.8333, 0.4223], ["C", 0.0, 0.0, 0.4223], ["C", 0.1667, 0.3333, 0.4223], ["C", 0.3333, 0.6667, 0.4223], ["C", 0.3333, 0.1667, 0.4223], ["C", 0.5, 0.5, 0.4223], ["C", 0.6667, 0.8333, 0.4223], ["C", 0.5, 1.0, 0.4223], ["C", 0.6667, 0.3333, 0.4223], ["C", 0.8333, 0.6667, 0.4223], ["C", 0.8333, 0.1667, 0.4223], ["Si", 1.0, 0.5, 0.3807], ["Si", 0.1667, 0.8333, 0.3807], ["Si", 0.0, 0.0, 0.3807], ["Si", 0.1667, 0.3333, 0.3807], ["Si", 0.3333, 0.6667, 0.3807], ["Si", 0.3333, 0.1667, 0.3807], ["Si", 0.5, 0.5, 0.3807], ["Si", 0.6667, 0.8333, 0.3807], ["Si", 0.5, 1.0, 0.3807], ["Si", 0.6667, 0.3333, 0.3807], ["Si", 0.8333, 0.6667, 0.3807], ["Si", 0.8333, 0.1667, 0.3807], ["C", 0.1667, 0.6667, 0.3668], ["C", 0.3333, 0.0, 0.3668], ["C", 0.1667, 0.1667, 0.3668], ["C", 0.3333, 0.5, 0.3668], ["C", 0.5, 0.8333, 0.3668], ["C", 0.5, 0.3333, 0.3668], ["C", 0.6667, 0.6667, 0.3668], ["C", 0.8333, 0.0, 0.3668], ["C", 0.6667, 0.1667, 0.3668], ["C", 0.8333, 0.5, 0.3668], ["C", 0.0, 0.8333, 0.3668], ["C", 0.0, 0.3333, 0.3668], ["H", 0.1667, 0.6667, 0.3433], ["H", 0.3333, 0.0, 0.3433], ["H", 0.1667, 0.1667, 0.3433], ["H", 0.3333, 0.5, 0.3433], ["H", 0.5, 0.8333, 0.3433], ["H", 0.5, 0.3333, 0.3433], ["H", 0.6667, 0.6667, 0.3433], ["H", 0.8333, 0.0, 0.3433], ["H", 0.6667, 0.1667, 0.3433], ["H", 0.8333, 0.5, 0.3433], ["H", 0.0, 0.8333, 0.3433], ["H", 0.0, 0.3333, 0.3433], ["Si", 0.0001, 0.5014, 0.9993], ["Si", 0.1668, 0.832, 0.0003], ["Si", 0.0003, 0.9988, 0.0006], ["Si", 0.1692, 0.3324, 0.0009], ["Si", 0.3346, 0.6641, 0.9996], ["Si", 0.3348, 0.1655, 0.9999], ["Si", 0.501, 0.4975, 0.0005], ["Si", 0.6711, 0.8345, 0.9996], ["Si", 0.4985, 0.9995, 0.0001], ["Si", 0.663, 0.3273, 0.9986], ["Si", 0.8368, 0.6689, 0.9998], ["Si", 0.833, 0.1661, 0.0006], ["C", 0.1689, 0.6653, 0.0134], ["C", 0.3321, 0.9984, 0.0141], ["C", 0.1676, 0.1656, 0.0134], ["C", 0.3349, 0.4995, 0.0143], ["C", 0.5012, 0.832, 0.0123], ["C", 0.5005, 0.3324, 0.0138], ["C", 0.668, 0.6659, 0.0131], ["C", 0.8345, 0.0009, 0.0142], ["C", 0.6669, 0.165, 0.014], ["C", 0.8315, 0.498, 0.0124], ["C", 0.0014, 0.8332, 0.0144], ["C", 0.0016, 0.3344, 0.0127], ["Si", 0.1672, 0.6663, 0.055], ["Si", 0.3328, 0.9997, 0.0552], ["Si", 0.1669, 0.1662, 0.0552], ["Si", 0.3336, 0.5, 0.0555], ["Si", 0.5002, 0.833, 0.0548], ["Si", 0.5003, 0.3331, 0.0551], ["Si", 0.667, 0.6663, 0.055], ["Si", 0.8332, 1.0, 0.0554], ["Si", 0.6665, 0.1664, 0.0552], ["Si", 0.8325, 0.4994, 0.0546], ["Si", 0.0003, 0.8333, 0.0554], ["Si", 0.0003, 0.3338, 0.055], ["C", 0.1667, 0.5, 0.069], ["C", 0.3333, 0.8333, 0.069], ["C", 0.1667, 1.0, 0.069], ["C", 0.3333, 0.3333, 0.069], ["C", 0.5, 0.6667, 0.069], ["C", 0.5, 0.1667, 0.069], ["C", 0.6667, 0.5, 0.069], ["C", 0.8333, 0.8333, 0.069], ["C", 0.6667, 1.0, 0.069], ["C", 0.8333, 0.3333, 0.069], ["C", 0.0, 0.6667, 0.069], ["C", 0.0, 0.1667, 0.069], ["Si", 0.1667, 0.5, 0.1106], ["Si", 0.3333, 0.8333, 0.1106], ["Si", 0.1667, 1.0, 0.1106], ["Si", 0.3333, 0.3333, 0.1106], ["Si", 0.5, 0.6667, 0.1106], ["Si", 0.5, 0.1667, 0.1106], ["Si", 0.6667, 0.5, 0.1106], ["Si", 0.8333, 0.8333, 0.1106], ["Si", 0.6667, 1.0, 0.1106], ["Si", 0.8333, 0.3333, 0.1106], ["Si", 0.0, 0.6667, 0.1106], ["Si", 0.0, 0.1667, 0.1106], ["C", 0.1667, 0.6667, 0.1244], ["C", 0.3333, 0.0, 0.1244], ["C", 0.1667, 0.1667, 0.1244], ["C", 0.3333, 0.5, 0.1244], ["C", 0.5, 0.8333, 0.1244], ["C", 0.5, 0.3333, 0.1244], ["C", 0.6667, 0.6667, 0.1244], ["C", 0.8333, 0.0, 0.1244], ["C", 0.6667, 0.1667, 0.1244], ["C", 0.8333, 0.5, 0.1244], ["C", 0.0, 0.8333, 0.1244], ["C", 0.0, 0.3333, 0.1244], ["Si", 0.1667, 0.6667, 0.1659], ["Si", 0.3333, 0.0, 0.1659], ["Si", 0.1667, 0.1667, 0.1659], ["Si", 0.3333, 0.5, 0.1659], ["Si", 0.5, 0.8333, 0.1659], ["Si", 0.5, 0.3333, 0.1659], ["Si", 0.6667, 0.6667, 0.1659], ["Si", 0.8333, 0.0, 0.1659], ["Si", 0.6667, 0.1667, 0.1659], ["Si", 0.8333, 0.5, 0.1659], ["Si", 0.0, 0.8333, 0.1659], ["Si", 0.0, 0.3333, 0.1659], ["C", 1.0, 0.5, 0.1796], ["C", 0.1667, 0.8333, 0.1796], ["C", 0.0, 0.0, 0.1796], ["C", 0.1667, 0.3333, 0.1796], ["C", 0.3333, 0.6667, 0.1796], ["C", 0.3333, 0.1667, 0.1796], ["C", 0.5, 0.5, 0.1796], ["C", 0.6667, 0.8333, 0.1796], ["C", 0.5, 1.0, 0.1796], ["C", 0.6667, 0.3333, 0.1796], ["C", 0.8333, 0.6667, 0.1796], ["C", 0.8333, 0.1667, 0.1796], ["Si", 1.0, 0.5, 0.2212], ["Si", 0.1667, 0.8333, 0.2212], ["Si", 0.0, 0.0, 0.2212], ["Si", 0.1667, 0.3333, 0.2212], ["Si", 0.3333, 0.6667, 0.2212], ["Si", 0.3333, 0.1667, 0.2212], ["Si", 0.5, 0.5, 0.2212], ["Si", 0.6667, 0.8333, 0.2212], ["Si", 0.5, 1.0, 0.2212], ["Si", 0.6667, 0.3333, 0.2212], ["Si", 0.8333, 0.6667, 0.2212], ["Si", 0.8333, 0.1667, 0.2212], ["C", 0.1667, 0.6667, 0.235], ["C", 0.3333, 0.0, 0.235], ["C", 0.1667, 0.1667, 0.235], ["C", 0.3333, 0.5, 0.235], ["C", 0.5, 0.8333, 0.235], ["C", 0.5, 0.3333, 0.235], ["C", 0.6667, 0.6667, 0.235], ["C", 0.8333, 0.0, 0.235], ["C", 0.6667, 0.1667, 0.235], ["C", 0.8333, 0.5, 0.235], ["C", 0.0, 0.8333, 0.235], ["C", 0.0, 0.3333, 0.235], ["H", 0.1667, 0.6667, 0.2585], ["H", 0.3333, 0.0, 0.2585], ["H", 0.1667, 0.1667, 0.2585], ["H", 0.3333, 0.5, 0.2585], ["H", 0.5, 0.8333, 0.2585], ["H", 0.5, 0.3333, 0.2585], ["H", 0.6667, 0.6667, 0.2585], ["H", 0.8333, 0.0, 0.2585], ["H", 0.6667, 0.1667, 0.2585], ["H", 0.8333, 0.5, 0.2585], ["H", 0.0, 0.8333, 0.2585], ["H", 0.0, 0.3333, 0.2585], ["O", 0.1867, 0.1451, 0.8791], ["Ta", 0.7964, 0.9975, 0.6709], ["O", 0.4305, 0.386, 0.848], ["Ta", 0.7971, 0.1409, 0.9241], ["O", 0.1251, 0.7617, 0.6915], ["O", 0.7463, 0.0319, 0.7653], ["O", 0.9732, 0.497, 0.8494], ["Ta", 0.9972, 0.6817, 0.7266], ["O", 0.4817, 0.9964, 0.6393], ["O", 0.3466, 0.1663, 0.9641], ["O", 0.6647, 0.907, 0.7052], ["O", 0.1293, 0.6359, 0.7434], ["O", 0.1491, 0.0053, 0.6842], ["O", 0.8384, 0.5367, 0.9149], ["Ta", 0.181, 0.1713, 0.6647], ["O", 0.6941, 0.9275, 0.8165], ["O", 0.4291, 0.7707, 0.7523], ["O", 0.0119, 0.8447, 0.9164], ["Ta", 0.2547, 0.7153, 0.7779], ["O", 0.6043, 0.1993, 0.7528], ["O", 0.1881, 0.3414, 0.9643], ["O", 0.1784, 0.4131, 0.8527], ["O", 0.9064, 0.3015, 0.9028], ["Sc", 0.0656, 0.4754, 0.8846], ["O", 0.4036, 0.5133, 0.7394], ["O", 0.5715, 0.1171, 0.8149], ["Sc", 0.6261, 0.0624, 0.7251], ["O", 0.0004, 0.5185, 0.9633], ["O", 0.3889, 0.7086, 0.6933], ["O", 0.8542, 0.6896, 0.9634], ["O", 0.9865, 0.4792, 0.6379], ["O", 0.7649, 0.7033, 0.8119], ["O", 0.7405, 0.4535, 0.8123], ["O", 0.1336, 0.6597, 0.9082], ["O", 0.8658, 0.6414, 0.6918], ["O", 0.1623, 0.468, 0.6851], ["O", 0.3269, 0.9704, 0.86], ["O", 0.489, 0.0055, 0.9647], ["Sc", 0.3304, 0.8412, 0.6712], ["O", 0.9962, 0.1536, 0.6801], ["O", 0.6412, 0.3018, 0.9633], ["O", 0.8645, 0.8729, 0.6819], ["O", 0.8418, 0.9971, 0.9127], ["Sc", 0.9339, 0.6436, 0.8318], ["O", 0.9599, 0.9666, 0.7874], ["O", 0.5264, 0.3941, 0.7837], ["O", 0.6125, 0.0922, 0.9151], ["O", 0.4421, 0.4752, 0.9045], ["Ta", 0.5972, 0.5104, 0.822], ["Ta", 0.3698, 0.9817, 0.8194], ["O", 0.8389, 0.1553, 0.6376], ["Ta", 0.9987, 0.8145, 0.6668], ["Ta", 0.7032, 0.3764, 0.7711], ["O", 0.3213, 0.1706, 0.6372], ["Ta", 0.5306, 0.7148, 0.7236], ["O", 0.2178, 0.5017, 0.7863], ["O", 0.3113, 0.0121, 0.9153], ["O", 0.6833, 0.8665, 0.6394], ["O", 0.8462, 0.6809, 0.6377], ["Ta", 0.7663, 0.8543, 0.787], ["O", 0.3507, 0.7929, 0.8158], ["O", 0.2589, 0.0691, 0.8126], ["Sc", 0.0336, 0.4228, 0.8145], ["O", 0.0143, 0.9975, 0.6365], ["O", 0.9882, 0.9893, 0.9649], ["O", 0.3364, 0.6438, 0.9624], ["O", 0.8451, 0.3248, 0.7843], ["O", 0.6023, 0.3421, 0.6927], ["O", 0.4613, 0.0075, 0.6974], ["O", 0.6935, 0.8385, 0.9638], ["O", 0.5459, 0.3054, 0.9097], ["O", 0.7049, 0.5521, 0.8612], ["Sc", 0.9782, 0.335, 0.6658], ["O", 0.1557, 0.831, 0.6381], ["O", 0.1662, 0.3315, 0.6374], ["O", 0.154, 0.8134, 0.9646], ["O", 0.042, 0.8177, 0.8579], ["O", 0.8197, 0.5265, 0.7464], ["Ta", 0.3455, 0.5297, 0.6699], ["O", 0.683, 0.7495, 0.7515], ["Ta", 0.7472, 0.1197, 0.802], ["Ta", 0.4793, 0.1445, 0.9378], ["O", 0.6997, 0.6883, 0.9162], ["O", 0.4807, 0.5788, 0.8051], ["O", 0.5426, 0.6001, 0.6913], ["O", 0.0365, 0.8474, 0.7442], ["O", 0.3324, 0.6591, 0.6388], ["Ta", 0.0197, 0.6709, 0.9373], ["O", 0.9131, 0.2079, 0.824], ["O", 0.8357, 0.1705, 0.9644], ["O", 0.1988, 0.4156, 0.9085], ["O", 0.4875, 0.505, 0.6389], ["O", 0.0666, 0.6347, 0.8003], ["Ta", 0.35, 0.4325, 0.7752], ["O", 0.2839, 0.9099, 0.7764], ["O", 0.4879, 0.4925, 0.9638], ["O", 0.662, 0.3474, 0.6378], ["Sc", 0.6599, 0.5086, 0.6697], ["Ta", 0.8443, 0.8527, 0.9375], ["Ta", 0.2832, 0.3513, 0.8751], ["O", 0.7577, 0.1682, 0.689], ["Ta", 0.3334, 0.4888, 0.9418], ["O", 0.312, 0.3363, 0.6845], ["Ta", 0.6613, 0.5067, 0.901], ["Sc", 0.1608, 0.0248, 0.7737], ["O", 0.2294, 0.2379, 0.769], ["Ta", 0.1724, 0.9585, 0.8842], ["Sc", 0.5823, 0.1841, 0.6692]]}, "definitions": "The barrier for holes is the channel's valence edge less the insulator's, and that for electrons is the insulator's conduction edge less the channel's. By our own rule, the glass's valence edge passes over one filled level for every 20 anions, which in oxides usually puts it 0.2 to 0.7 eV under the highest, and with nitrogen can put it further. Its conduction edge passes over up to as many empty levels that are spread over fewer than ten atoms.", "run_times": ["r²SCAN and HSE06 on the channel's crystal (8 atoms): 8 s on 16 vCPUs (Intel Xeon).", "melt, quench and vibrations of the glass with PET-MAD, 6 runs (96 atoms): 1,505 to 1,688 s each on 4 vCPUs (AMD EPYC).", "r²SCAN relaxation of the glass in the DFT code, 6 runs (96 atoms): 323 to 549 s each on 16 vCPUs (Intel Xeon).", "levels of the glass in the DFT code, once with HSE06 and twice with dielectric-dependent PBE0, 6 runs (96 atoms): 288 to 812 s each on 16 vCPUs (Intel Xeon).", "melt and quench of the insulator on the channel with PET-MAD, 10 runs (276 atoms): 730 to 1,356 s each on 16 vCPUs (AMD EPYC, Intel Xeon).", "r²SCAN relaxation of the stack in the DFT code, 10 runs (372 atoms): 285 to 826 s each on 16 vCPUs (AMD EPYC, Intel Xeon)."]}